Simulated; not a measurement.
{"formula": "LiCa2Ge3", "space_group": "Pnnm", "property": "optical response and colour of a metal", "method": {"name": "r²SCAN", "program": "dft", "known_error": "In our tests on 21 metals, its reflectance near 633 nm missed the measured one by 4 percentage points in the median, but by 19 to 28 in copper, TiN and AuAl₂, and in an earlier test by 38 in VN."}, "notes": ["The spectrum is that of independent particles, without local fields or spin–orbit coupling. The free electrons' damping isn't calculated, but taken as 0.1 eV. The transitions between bands are smeared by 0.1 eV, and their lifetimes, which would smooth peaks and dips, are left out.", "A reflectance is a flat surface's at normal incidence, and the colour is that of its mirror reflection in daylight. They and ε are means over polarisations. The film is free-standing and has that mean ε, and the sunlight is AM1.5G. The sphere is far smaller than the wavelength, and a value for a range is a mean over photon energy.", "The lowest plasmon is taken as the first energy at which ε₁ rises through zero with an ε₂ under 2, or under 5 if that zero is sharp. The strongest peak of energy loss can lie far higher. Over 8 eV ε₁ often grazes zero, so the plasmon can be many eV wide, and another zero could have counted. Its energy hasn't been tested against measurement."], "caution": "The crystal's structure or ground state is in some doubt; see the notes after the results.", "structure": {"cell": {"a": 10.7, "b": 11.352, "c": 4.41}, "sites": [["Li", "4g", 0.1379, 0.2178, 0], ["Ca", "4g", 0.1782, 0.9287, 0], ["Ca", "4g", 0.4472, 0.1478, 0], ["Ge", "4g", 0.1107, 0.4555, 0], ["Ge", "4g", 0.2438, 0.6412, 0], ["Ge", "4g", 0.4715, 0.6043, 0]], "relaxed_in": "r²SCAN", "starting_structure": "a measured one from the Crystallography Open Database"}, "values": {"unscreened_plasma_energy_of_free_electrons_eV": 2.64, "least_unscreened_plasma_energy_over_polarisations_eV": 0.66, "polarisation_of_plasmon_and_onset": "along c", "lowest_plasmon_eV": 13.85, "interband_onset_eV": null, "reflectance_percent": {"450 nm": 41, "550 nm": 40, "633 nm": 39, "650 nm": 39}, "permittivity_at_633_nm": {"ε1": 13, "ε2": 14}, "interband_ε2": {"0.5 eV": 5.8, "0.75 eV": 3.5, "1 eV": 2.8, "1.25 eV": 4.8, "1.5 eV": 8.8, "2 eV": 14, "3 eV": 13, "5 eV": 8.1}, "colour_CIELAB": {"L*": 70, "a*": -1, "b*": -1, "C*": 2}, "sunlight_absorbed_by_an_opaque_piece_percent": 58, "daylight_through_a_10_nm_film_percent": 29, "width_of_hyperbolic_range_eV": 0.78, "absorption_of_a_small_sphere_in_water_um2_per_um3": {"400 to 700 nm": 10, "700 to 1350 nm": 7.2}, "mean_interband_ε2_from_800_to_2500_nm": 4.9}, "ground_state": {"method": "r²SCAN", "program": "dft", "energy_above_hull_meV_per_atom": 0, "magnetic_order": "none"}, "notes_on_the_results": {"notes": ["The free electrons' plasma energy is 2.64 eV (2.0 along a, 0.7 along b and 4.1 along c). The plasmon is given for light polarised along c, where the crystal conducts best. That polarisation's ε₁ first rises through zero at 1.24 eV, but with an ε₂ of 3.8 that is too damped to count as a plasmon. With such a loss a zero counts only if its width is under a fifth of its energy, and this one's width is 0.50 eV. The lowest zero that is sharp, or has little loss, is the plasmon at 13.85 eV.", "Up to 8 eV, the mean ε₂ of the transitions between bands has a local peak of 15 at 2.4 eV. For light polarised along c, the ε₂ of the transitions between bands is already over 1 at 0.3 eV, the lowest energy that is looked at, so no onset is given. But it falls under 1 higher up. Counting only energies below 5 eV, it stays there longest from 0.59 eV, and that stretch ends at 0.91 eV. A clear window, in which it stays under 1 just above the plasmon, is looked for only where the plasmon lies under 5 eV.", "At 633 nm, by axis, ε is 21 + 22i along a, 11 + 15i along b and 5.5 + 4.1i along c. Depending on the polarisation, it reflects 51% along a, 44% along b and 22% along c, a contrast of 29 points.", "Between 0.5 and 5 eV, a small sphere of it in water absorbs with its most prominent peak at 1.07 eV, where its cross-section for each volume is 12 μm² per μm³ and ε is −3.6 + 3.2i for the polarisation that absorbs most. By 5 eV that cross-section has risen further, to 65. The sphere's plasmon needs ε₁ near −3.5 and a small ε₂.", "From 0.3 eV, the lowest energy that is looked at, to 1.08 eV the crystal is hyperbolic: ε₁ is negative for one polarisation and positive for another, and in both larger in size than ε₂. The loss matters least at 0.68 eV, where ε is 5.0 + 12i along a, 15 + 2.3i along b and −26 + 5.9i along c. Its upper end is set by the negative ε₁, and just beyond it ε is −3.0 + 3.3i along c.", "The remaining notes are on the crystal's structure and ground state.", "Learned potentials relaxed some other structures of this formula and put them higher, and DFT didn't calculate them, so one may still be lower."]}, "run_times": {"this_property": ["r²SCAN single point with independent-particle optics (24 atoms, 126 k-points, 63-point k-mesh for the optics, 322 bands, k·p interpolation between the k-points): 89 s on 16 vCPUs (AMD EPYC)."]}}